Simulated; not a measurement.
{"formula": "N2O", "space_group": "Pnma", "property": "band gap", "method": {"name": "HSE06, without phonons or spin–orbit coupling, but for the values that name the coupling", "program": "dft", "known_error": "In our tests on crystals of molecules or rare-gas atoms, HSE06's gap was 2 to 4.6 eV narrower than our G₀W₀'s and 3.8 narrower than one measured band gap, though 0.3 above one edge of absorption."}, "notes": ["HSE06's band edges were sought on its k-mesh, at points where the ground state's bands lie at or near their edges, and where its own levels pointed to a narrower gap. So a place that symmetry doesn't fix is usually taken from those bands, and is only rough.", "Coordinates of k are in the reciprocal axes of the conventional cell."], "caution": "The crystal's structure or ground state is in some doubt; see the notes after the results.", "structure": {"cell": {"a": 5.878, "b": 5.476, "c": 5.407}, "sites": [["N", "4c", 0.1313, 0.25, 0.099], ["N", "4c", 0.1291, 0.25, 0.8909], ["O", "4c", 0.1321, 0.25, 0.3175]], "relaxed_in": "r²SCAN+rVV10", "starting_structure": "a calculated one from the Materials Project"}, "values": {"band_gap_eV": 7.53, "gap_type": "indirect", "valence_top_at": "Γ", "conduction_bottom_at": "near k = (0, 0.43, 0)", "least_direct_gap_eV": 7.65, "least_direct_gap_at": "near k = (0, 0.37, 0)", "band_gap_with_spin_orbit_eV": 7.53}, "ground_state": {"method": "r²SCAN+rVV10", "program": "dft", "energy_above_hull_meV_per_atom": 194, "band_gap_eV": 6.34, "magnetic_order": "none"}, "notes_on_the_results": {"notes": ["Spin–orbit coupling doesn't change the gap in r²SCAN on this structure, and so is taken not to change HSE06's.", "The remaining notes are on the crystal's structure and ground state.", "The crystal's relaxation moved far from the starting structure.", "Another structure of this formula, one from the Materials Project in space group P2_13, lies 17 meV per atom below the crystal."]}, "run_times": {"this_property": ["HSE06 single point with band energies (12 atoms, 36 k-points, bands at 10 k-points): 9 s on 16 vCPUs (AMD EPYC).", "r²SCAN single point, 2 runs (12 atoms): 4 s (54 k-points) and 5 s (240 k-points) on 4 vCPUs.", "r²SCAN single point with band energies, 3 runs (12 atoms, 54 k-points): from 4 s (bands at 23 k-points) to 13 s (bands at 93 k-points) on 4 vCPUs, summing to 22 s.", "r²SCAN+SOC single point with band energies (12 atoms, 54 k-points, with a search for the band edges over many further k-points): 10 s on 16 vCPUs (Intel Xeon).", "Together these used 7.1 vCPU-minutes.", "Of these, the runs added for a study of the band edges with spin–orbit coupling (methods run: r²SCAN, r²SCAN+SOC) used 4.7 vCPU-minutes.", "A calculation may also rest on runs that weren't added for it."]}}